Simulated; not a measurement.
{"material": "amorphous Zr₇₈Si₂₂", "nominal_atomic_percent": {"Si": 22.0, "Zr": 78.0}, "how_its_cells_were_made": "The learned potential PET-MAD-S 1.6 cooled 6 melts of about 100 atoms (starting temperature 2200 to 2700 K) at 24 to 30 K/ps, with its pressure corrected to DFT's, to 45% of their starting temperature, and then to 300 K in a few ps. VASP, in r²SCAN at one k-point, without spin, then relaxed each glass's atoms and volume at 0 K. So fast a quench leaves more disorder than a real glass has, and the composition may really crystallise or unmix.", "cell": "Number 2 of 6. One cell's values scatter about the glass's.", "atoms_in_the_cell": {"Si": 22, "Zr": 78}, "structure": {"method": "A learned potential's quench, relaxed in r²SCAN by VASP.", "cubic_cell_side_angstrom": 12.813, "positions_angstrom": {"Si": [[8.21, 4.37, 4.19], [3.71, 9.29, 4.45], [11.91, 12.09, 0.11], [6.68, 5.62, 1.08], [3.02, 1.58, 0.29], [6.01, 8.7, 10.69], [4.95, 3.48, 10.3], [4.31, 3.6, 6.26], [10.05, 7.6, 4.86], [0.46, 2.59, 8.9], [6.9, 10.98, 1.39], [10.54, 7.51, 0.12], [5.15, 10.7, 12.21], [3.4, 12.78, 9.37], [7.49, 0.16, 9.46], [1.69, 1.71, 4.48], [0.31, 5.67, 2.67], [1.94, 6.28, 7.04], [1.0, 11.48, 6.79], [1.06, 9.6, 11.13], [9.8, 12.27, 6.08], [9.87, 2.56, 12.32]], "Zr": [[9.66, 4.79, 6.63], [1.25, 7.38, 9.49], [2.58, 2.19, 10.58], [11.73, 0.4, 7.81], [10.79, 3.26, 9.89], [12.35, 0.17, 4.85], [8.71, 8.15, 10.92], [8.61, 5.42, 9.23], [5.57, 10.99, 9.27], [4.0, 11.61, 6.76], [2.78, 4.26, 8.39], [0.77, 7.15, 0.05], [0.48, 4.61, 10.93], [1.83, 4.11, 0.9], [11.43, 9.99, 5.77], [4.7, 1.2, 5.05], [7.03, 3.03, 6.13], [8.46, 12.31, 3.55], [2.72, 11.97, 4.18], [5.28, 1.62, 8.25], [7.58, 2.78, 10.61], [3.54, 2.58, 2.74], [0.88, 9.91, 3.94], [12.41, 5.25, 7.93], [11.43, 4.76, 0.65], [5.49, 4.69, 3.6], [3.14, 5.49, 11.22], [1.12, 0.24, 1.9], [5.92, 4.95, 8.1], [5.32, 0.67, 11.32], [2.53, 10.27, 9.04], [2.75, 11.84, 11.98], [11.21, 9.83, 11.38], [5.35, 3.32, 0.28], [10.54, 1.08, 1.71], [7.48, 6.67, 5.5], [12.81, 7.01, 5.27], [5.49, 9.16, 6.46], [4.16, 7.52, 8.72], [4.77, 0.0, 1.62], [9.57, 10.36, 0.79], [8.41, 9.28, 3.25], [7.78, 0.8, 0.48], [7.72, 11.01, 11.44], [6.74, 1.98, 3.08], [4.23, 6.48, 5.74], [11.63, 8.09, 2.58], [11.22, 6.64, 10.37], [0.43, 12.37, 10.22], [12.66, 2.9, 2.86], [7.09, 12.56, 6.51], [5.77, 11.08, 3.96], [8.7, 3.62, 1.72], [0.73, 10.05, 0.95], [12.7, 1.88, 12.29], [5.76, 7.74, 3.29], [8.86, 6.67, 2.25], [9.02, 1.83, 7.93], [2.09, 1.21, 7.18], [11.28, 11.25, 2.85], [10.09, 0.22, 10.93], [12.36, 2.94, 6.14], [1.98, 4.45, 4.78], [9.38, 10.98, 8.61], [4.11, 6.19, 1.05], [10.83, 4.99, 4.01], [9.73, 2.04, 4.8], [8.9, 5.28, 12.08], [8.38, 9.77, 5.96], [3.87, 9.84, 1.75], [10.29, 7.86, 7.65], [6.04, 5.99, 11.11], [1.97, 8.9, 6.55], [3.5, 8.49, 11.75], [2.28, 7.42, 3.04], [12.37, 9.88, 8.68], [7.24, 8.02, 8.32], [6.68, 8.4, 0.49]]}}, "density": {"method": "The volume that VASP's r²SCAN gave after the learned potential's quench.", "known_error": "Against 31 measured amorphous metals it was 3% high on average, and its root-mean-square error in a change was 9%.", "g_per_cm3": 6.1}, "resistivity": {"method": "Calculated by the Kubo–Greenwood formula, in r²SCAN without spin, by our plane-wave PAW DFT code, at 500 eV on a shifted 3×3×3 mesh. The formula's delta function is broadened to a half-width of 0.1 eV at 1/e of its height. The conductivity is averaged over the axes. The structure is VASP's relaxed one, with no thermal motion, so the temperature enters only by the Fermi function. Spin–orbit coupling, localisation beyond the cell, and a real sample's impurities, voids and surfaces are left out.", "known_error": "It narrowly missed our bar on 93 measured amorphous metals with under 40% of Mn, Fe and Co. It was about 10% low on average, and the root-mean-square error of the logarithm was 26% (32% among films), against 53% for one constant. By a split made afterwards, the 71 that are based on transition metals give 21% against 28%, with 83% of clearly different pairs in the right order, where our bar is 85%. All ten that measure over 300 µΩ cm came out at 0.4 to 0.7 of that. Only one of the 93 held nitrogen, and none was a boride or phosphide of an early transition metal.", "at_300_k_microohm_cm": 177.0, "at_other_broadenings_microohm_cm": {"0.05 eV": 176.0, "0.2 eV": 176.0, "0.4 eV": 171.0}, "notes_on_the_results": {"cautions": ["Among the checked alloys that were calculated at 100 to 200 µΩ cm, one constant did as well as this method (22%), so a small difference from another such alloy may not be real."]}}, "density_of_states": {"method": "Our sums over the same levels, in r²SCAN without spin, by our plane-wave PAW DFT code, each broadened by exp(−x²/s²) with s = 0.15 eV, and counting both spins.", "known_error": "It wasn't checked against measurements. A measured Sommerfeld coefficient is larger than the bare one, by the electrons' coupling to vibrations and spins.", "at_the_fermi_level_per_ev_and_atom": 0.91}, "run_times": ["r²SCAN ground state and Kubo–Greenwood sums in our DFT code (100 atoms): 315 s on 16 vCPUs (AMD EPYC)."]}